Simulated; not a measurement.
{"formula": "TlI", "space_group": "Pm-3m", "property": "the optical frequencies, with the atoms that move in each", "method": {"name": "lattice dynamics at Γ, starting from the crystal as relaxed in vdW-DF3-opt2", "program": "VASP 6.6.1", "run_in": "vdW-DF3-opt2", "as_run": ["VASP calculated the vibrations at Γ from displacements in vdW-DF3-opt2, for the relaxed crystal."], "in_general": "The harmonic frequencies at the zone centre of the primitive cell are calculated in the ground state's own method and magnetic order, for a metal or an insulator. They leave out the longitudinal shift, anharmonicity and the rest of the zone, so they can't show that a crystal is stable. Against 15 or more crystals' measurements, r²SCAN's and HSE06's highest frequency was typically 2 or 3% off, more if soft. Our DFT code gives the force constants, or VASP the forces on displaced atoms, from which our own scripts take them. The scripts impose the crystal's symmetry and the acoustic sum rule, and find the modes."}, "notes": ["VASP calculated the vibrations at Γ from displacements in vdW-DF3-opt2, for the relaxed crystal."], "structure": {"cell": {"a": 4.188}, "sites": [["Tl", "1a", 0, 0, 0], ["I", "1b", 0.5, 0.5, 0.5]], "relaxed_in": "vdW-DF3-opt2", "starting_structure": "a calculated one from the Materials Project"}, "values": {"lowest_optical_vibration_at_Γ_in_cm⁻¹": 35, "highest_vibration_at_Γ_without_the_longitudinal_shift_in_cm⁻¹": 35}, "notes_on_the_results": {"notes": ["Optical vibrations at Γ in cm⁻¹: 35 (×3). Its kinetic energy is 62% I and 38% Tl. In a polar crystal these are the transverse frequencies.", "Each element's frequency in cm⁻¹, if one of its atoms moved in every primitive cell, all in step, with the other atoms held, as a root mean square over sites and directions: Tl 22 and I 28. The root mean square of all the frequencies at Γ, with the three acoustic ones as zero, is 25 cm⁻¹."]}, "run_times": {"this_calculation": ["VASP, vdW-DF3-opt2 forces in one displaced cell for Γ phonons, 2 runs (2 atoms, 256 k-points): 20 to 21 s each on 16 vCPUs."]}}